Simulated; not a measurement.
{"step": "Si–F → bare Si + F in a nearby bond, in a cell of charge +1", "site": "a dangling bond on Si, backed by three Si (a centre of the Pb family)", "place": "0.9 Å into the Si from interface 1, Si(001) under SiO₂", "stack": "SiO₂ on Si(001) (model 3)", "series": ["F that leaves one passivated site, to end in a nearby bond (at H106, a dangling bond on Si, backed by three Si (a centre of the Pb family)) in a stack of SiO₂ on Si(001) (model 3), by the charge"], "model": "The clean cell has 208 atoms and is 10.9 × 10.9 Å in the plane. It repeats 18 Å of Si and 12 Å of amorphous SiO₂, with no vacuum. In the plane the Si has r²SCAN's lattice constant (a = 5.444 Å). The film is one small, fully bonded network of about 2.2 g/cm³, which stands in for the glass. The channel's atoms with one, two and three bonds to O number 2, 5 and 2 at interface 1, and 2, 5 and 0 at interface 2. The cell is one of 48 networks that were annealed by switching bonds under a model of springs, with six H atoms on chosen sorts of site. The learned potential PET-MAD relaxed the lowest, and r²SCAN chose among eight for a low energy, a clean gap, a small field in the channel and a usual density. The cell was aged until 47 anneals and pushes with PET-MAD proposed nothing that r²SCAN put 0.01 eV lower. r²SCAN then relaxed its atoms and its period. A real interface has many local structures, and this is only one. The disorder of so small a cell leaves a built-in field of about 0.5 V/nm in the film, in HSE06, which shifts its levels with depth.", "method": "Plane-wave PAW DFT in our DFT code, with waves that fade out about a cutoff of 510 eV and end at 561, the one k-point (¼, ¼, ¼) and 0.01 eV of Gaussian smearing. A model of springs sketched routes for this step, with its possible partners and the sides from which they meet. A learned potential followed those, and proposed 4 routes. The meta-GGA r²SCAN took a single point at each one's top, and relaxed the ends of each, with all atoms free in a fixed lattice. It ran a climbing-image nudged elastic band of five inner images on 2 of them, and the one with about the lowest top is given, with a preference for the named bonds and for low ends. The screened hybrid HSE06 then relaxed that route's ends and band again. The values in the double range-separated hybrid HISS are single points on HSE06's structures. A charge's periodic images are removed by this study's own solution of Komsa and Pasquarello's model for layered dielectrics. A band edge is the bulk's in the same functional, lined up by the potential in its layer. Every functional's start, top and end were solved with a search for lower electronic states. This is one step at one site of one model, and another mechanism can be lower. The energies have no vibrations, tunnelling or temperature.", "known_errors": "Against 10 measured activation energies of H₂'s reaction with dangling bonds and of the H's loss, with zero-point terms, HSE06 was 0.35 eV off on average (16% of their size). That missed our marks, but beat predicting no change between like cases. The others' mean misses were: HISS 0.36 eV (17%), r²SCAN 0.39 eV (18%). At the Si and Ge of a channel, its barriers counted from H₂ in the gas were on average 0.33 eV too low (21%), and its energies to free an H atom 0.48 eV too high (18%). Some of the measured barriers count from H₂ dissolved in the oxide, which could move that first error by 0.1 eV (6%) either way. Those are all in Si, SiGe, SiC or SiO₂, and no other material's, passivant's or step's energy was checked. This stack's HSE06 barrier for holes from Si into amorphous SiO₂, as a mean over its interfaces, is 0.69 eV (15%) under the median of 4 laboratories' measurements. This stack's HSE06 barrier for electrons from the valence edge of Si into amorphous SiO₂, as a mean over its interfaces, is 0.55 eV (13%) under the median of 2 laboratories' measurements. In 162 cases drawn at random, a wider search from another seed found a top over 0.1 eV lower in r²SCAN for 11, by up to 1.05 eV (65% of its barrier). In 124 cases, VASP's r²SCAN barrier on the same structures differed by 0.01 eV on average (0.9%). A site alone was relaxed once from the clean stack's structure, with no search for lower forms. ", "notes": ["In HSE06 the path passes a well of at least 0.50 eV, so it is more than one step, and only one of its tops was climbed.", "In r²SCAN the path passes a well of at least 0.46 eV, so it is more than one step, and only one of its tops was climbed.", "In HSE06, HISS and r²SCAN the start has a hole in the stack's own bands, or on atoms further from the site. Its energy then may depend on this thin cell, so no barrier or reaction energy uses it."], "conventions": "The reaction energy is the end's less the start's. Each is this route's own local minimum, with the reactants or the products side by side, and their lowest form can lie well under it. Atoms keep their numbers in the clean stack, but for added ones and the site's own H, which follow those, and z runs across the layers. Each near atom is given in one periodic image, so a bond may cross the cell's edge. An IAO charge is an atom's charge in our DFT code's intrinsic atomic orbitals. This thin cell's gap is wider than the bulk's, so it can hold a carrier on atoms that it would leave in a thick layer.", "bonds_in_HSE06": {"broken": ["Si93–Si101", "Si100–F209"], "formed": ["Si93–F209", "Si101–F209"]}, "reverse_barrier_eV": {"HSE06": 1.64, "HISS": 1.93, "r²SCAN": 1.47}, "eV over the neutral passivated site alone and a hole at the valence edge of Si": {"top": {"HSE06": 3.2, "HISS": 3.29, "r²SCAN": 3.19}, "end": {"HSE06": 1.57, "HISS": 1.36, "r²SCAN": 1.72}}, "paths": {"HSE06": {"distance_along_it_angstrom": [0.0, 1.14, 2.27, 3.43, 4.22, 5.34, 6.64], "uncorrected_energy_eV": [0.0, 0.85, 2.5, 1.99, 2.35, 2.92, 1.26], "lengths_angstrom": {"Si93–Si101": [2.38, 2.38, 2.36, 2.38, 2.37, 2.71, 3.36], "Si93–F209": [3.27, 2.49, 1.7, 1.62, 1.65, 1.72, 1.82], "Si100–F209": [1.61, 1.68, 2.68, 3.18, 3.01, 2.92, 3.08], "Si101–F209": [4.54, 3.55, 2.96, 3.05, 2.9, 2.25, 1.71]}}, "r²SCAN": {"distance_along_it_angstrom": [0.0, 1.11, 2.22, 3.47, 4.31, 5.35, 6.66], "uncorrected_energy_eV": [0.0, 0.73, 2.42, 1.96, 2.29, 2.92, 1.41], "lengths_angstrom": {"Si93–Si101": [2.39, 2.38, 2.37, 2.38, 2.37, 2.72, 3.36], "Si93–F209": [3.27, 2.55, 1.72, 1.62, 1.66, 1.72, 1.83], "Si100–F209": [1.61, 1.66, 2.62, 3.2, 3.01, 2.94, 3.08], "Si101–F209": [4.54, 3.59, 2.96, 3.03, 2.88, 2.29, 1.71]}}}, "rates": {"about": "Estimates as (kT/h) exp(−barrier/kT), with any zero-point term above, and with no entropy or tunnelling. They are for atoms that already lie as at that end, so the supply of a reactant isn't in them. A barrier under 0.15 eV has none, nor has a path with no top between its ends, or an end that is held or that lies over a dip. The isotope ratio is from the harmonic partition functions of the modes above. An error of 0.1 eV is a factor of 18 at 125 °C, and of 6 at 400 °C.", "reverse at 125 °C": {"log10_per_second": {"HSE06": -7.8, "HISS": -11.5, "r²SCAN": -5.7}, "spread_in_decades": 5.8}, "reverse at 400 °C": {"log10_per_second": {"HSE06": 0.9, "HISS": -1.3, "r²SCAN": 2.1}, "spread_in_decades": 3.4}}, "electrons_in_HSE06": {"gap of Si, eV": 1.13, "start": {"iao_charges": {"F209": -0.54, "Si100": 0.59, "Si93": -0.14, "Si101": 1.1}, "hirshfeld_spins": {"Si25": 0.02, "Si5": 0.02, "Si8": 0.02, "Si22": 0.02}}, "top": {"iao_charges": {"F209": -0.53, "Si100": 0.08, "Si93": 0.37, "Si101": 1.2}, "hirshfeld_spins": {"Si101": 0.17, "Si93": 0.16, "Si100": 0.16, "F209": 0.09}, "localised orbitals over the valence edge of Si": [{"eV": -0.46, "spin": "up", "filling": 1.0, "largest_shares": {"Si100": 0.09, "Si101": 0.09, "Si93": 0.09, "Si94": 0.05}}, {"eV": 0.41, "spin": "down", "filling": 0.0, "largest_shares": {"Si100": 0.24, "Si93": 0.11, "Si101": 0.09, "F209": 0.06}}]}, "end": {"iao_charges": {"F209": -0.46, "Si100": -0.08, "Si93": 0.42, "Si101": 1.46}, "hirshfeld_spins": {"Si100": 0.55}, "localised orbitals over the valence edge of Si": [{"eV": 0.62, "spin": "down", "filling": 0.0, "largest_shares": {"Si100": 0.41, "Si93": 0.07, "Si105": 0.06}}]}}, "ends_in_HSE06": {"start": [{"atom": "F209", "bonds_angstrom": {"Si100": 1.61}}, {"atom": "Si100", "bonds_angstrom": {"F209": 1.61, "Si105": 2.309, "Si92": 2.327, "Si93": 2.367}, "bond_angles_degrees": [102.0, 108.6, 109.1, 110.2, 112.2, 114.4]}, {"atom": "Si93", "bonds_angstrom": {"Si82": 2.354, "Si100": 2.367, "Si87": 2.37, "Si101": 2.385}, "bond_angles_degrees": [101.9, 102.8, 110.0, 110.2, 114.7, 117.3]}, {"atom": "Si101", "bonds_angstrom": {"O171": 1.627, "O144": 1.642, "Si94": 2.346, "Si93": 2.385}, "bond_angles_degrees": [106.5, 106.8, 108.6, 109.3, 109.5, 116.0]}], "end": [{"atom": "F209", "bonds_angstrom": {"Si101": 1.714, "Si93": 1.825}, "bond_angles_degrees": [143.9]}, {"atom": "Si100", "bonds_angstrom": {"Si92": 2.285, "Si93": 2.303, "Si105": 2.318}, "bond_angles_degrees": [102.8, 103.5, 116.9]}, {"atom": "Si93", "bonds_angstrom": {"F209": 1.825, "Si100": 2.303, "Si82": 2.315, "Si87": 2.352}, "bond_angles_degrees": [95.9, 100.8, 107.0, 111.1, 116.8, 120.7]}, {"atom": "Si101", "bonds_angstrom": {"O171": 1.594, "O144": 1.601, "F209": 1.714, "Si94": 2.3}, "bond_angles_degrees": [96.9, 102.3, 108.8, 114.1, 115.7, 116.1]}]}, "near_atoms_in_HSE06_angstrom": {"start": {"F209": [-2.21, -1.37, 0.62], "Si93": [0.34, -1.04, -1.41], "Si101": [2.02, 0.11, -0.16], "O171": [1.5, 0.96, 1.12], "Si100": [-1.22, -2.34, -0.19], "O203": [-0.23, 2.96, 1.05], "O174": [0.73, -2.12, 2.16], "Si82": [-1.05, 0.36, -2.7], "Si123": [1.06, 2.35, 1.8], "O108": [-2.93, 1.58, 0.16], "O144": [3.09, -1.03, 0.33], "Si105": [0.15, -3.42, 1.33], "O172": [-0.58, -0.27, 3.69], "Si94": [3.13, 1.63, -1.56], "Si87": [1.64, -2.42, -2.83], "O107": [-4.22, -0.12, -1.02], "Si97": [-4.44, 0.97, 0.16], "Si104": [4.15, -2.18, -0.18], "Si92": [-2.44, -3.77, -1.57], "Si74": [-2.4, -1.01, -4.13], "O200": [-0.44, -4.45, 2.47], "O197": [-4.97, 0.18, 1.46], "Si86": [4.34, 0.26, -3.03], "H109": [4.43, 3.01, 1.04], "Si83": [-3.82, -2.5, -2.95], "Si102": [4.85, 2.61, -0.31], "Si79": [0.33, -3.72, -4.26], "Si99": [-3.46, -5.38, -0.2]}, "top, those over 0.1 Å from the start": {"F209": [0.0, 0.0, 0.0], "Si93": [0.19, -0.97, -1.4], "Si101": [2.24, 0.18, -0.05], "O171": [1.9, 1.04, 1.27], "Si100": [-1.06, -2.67, -0.5], "O203": [-0.09, 2.85, 0.96], "O174": [0.65, -2.1, 2.1], "Si82": [-1.12, 0.35, -2.81], "Si123": [1.18, 2.37, 1.84], "O144": [3.19, -1.06, 0.38], "O107": [-4.14, -0.25, -0.94], "Si92": [-2.54, -3.92, -1.65], "Si99": [-3.44, -5.5, -0.16]}, "end, those over 0.1 Å from the start": {"F209": [0.86, -0.33, -0.4], "Si93": [0.01, -1.32, -1.68], "Si101": [2.38, 0.29, 0.09], "O171": [1.86, 1.05, 1.39], "Si100": [-1.38, -2.45, -0.23], "O203": [-0.1, 2.8, 0.94], "Si82": [-1.14, 0.34, -2.82], "Si123": [1.15, 2.43, 1.88], "O144": [3.21, -1.04, 0.39], "O172": [-0.52, -0.19, 3.65], "O107": [-4.16, -0.21, -0.96], "Si92": [-2.49, -3.89, -1.61], "Si74": [-2.44, -1.08, -4.21], "Si99": [-3.43, -5.48, -0.17]}}, "other_routes_in_r²SCAN": ["Its top lies 0.17 eV over the given one's."], "run_times": ["r²SCAN relaxation in our DFT code (208 atoms): 37 s on 16 vCPUs (AMD EPYC).", "r²SCAN single point with a search for lower states in our DFT code, 5 runs (208 atoms): 67 to 214 s each on 16 vCPUs (AMD EPYC, Intel Xeon).", "sketches of the reaction's routes from a model of springs: 4 s on 2 vCPUs (AMD EPYC).", "searches for saddles and their ends with a learned potential, and not DFT (208 atoms): 24 s on one shared H100.", "r²SCAN single point in our DFT code, 4 runs (208 atoms): 41 to 112 s each on 16 vCPUs (AMD EPYC, Intel Xeon, Intel Xeon 6975P-C).", "r²SCAN relaxation of a reaction's end in our DFT code, 9 runs (208 atoms): 65 to 199 s each on 16 vCPUs (AMD EPYC, Intel Xeon, Intel Xeon 6975P-C).", "r²SCAN elastic band in our DFT code, 2 runs (208 atoms): 1,828 to 2,112 s each on 16 vCPUs (AMD EPYC, Intel Xeon).", "HSE06 relaxation in our DFT code (208 atoms): 17 s on one H200.", "HSE06 single point with a search for lower states in our DFT code (208 atoms): 27 s on one H200.", "HSE06 relaxation of a reaction's end in our DFT code, 2 runs (208 atoms): 294 to 662 s each on 16 vCPUs (Intel Xeon, Intel Xeon 6975P-C).", "HSE06 relaxation of a reaction's end in our DFT code (208 atoms): 19 s on one H100.", "HSE06 elastic band in our DFT code (208 atoms): 222 s on one H100.", "HSE06 single point with a search for lower states in our DFT code, 3 runs (208 atoms): 29 to 41 s each on one H100.", "HSE06 single point with a search for lower states in our DFT code (208 atoms): 1,333 s on 16 vCPUs (AMD EPYC 9755).", "HISS single point with a search for lower states in our DFT code, 3 runs (208 atoms): 40 to 54 s each on one H100.", "HISS single point with a search for lower states in our DFT code (208 atoms): 50 s on one H200.", "HISS single point with a search for lower states in our DFT code (208 atoms): 1,151 s on 16 vCPUs (Intel Xeon 6975P-C)."]}